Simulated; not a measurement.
{"formula": "Nb2Ni2Al", "space_group": "Cmmm", "property": "orbital make-up of the electronic states", "method": {"name": "r²SCAN, with Löwdin's projections of the states", "program": "our DFT code", "known_error": "In our tests on 61 crystals, our DFT code and VASP agreed within 0.05 eV on a centre and 1 point on a share nine times in ten, but another choice of orbitals often changes a share by 10 to 60% of itself, and typically moves a centre by 0.1 eV, or by 0.3 for an early metal's d and 0.7 for a metal's p."}, "notes": ["Our DFT code projects the states on free atoms' orbitals, made orthogonal by Löwdin's method, and our own script averages over energy, so counts and shares are approximate.", "A shell's centre is the mean energy of the middle 80% of its filled states, over all its element's atoms, and its marks are the means around their 10% and 90% points. Its count includes its share of the bonds, so a formally empty shell has one too.", "Energies are from the Fermi level, and states are counted down to −12 eV, or −17 for Nb 4d and Al 3p. A shell may have gaps between its marks, so its centre is a mean and needn't be a level. Weight in a distant band can pull a mark far out, and the centre too.", "Densities of states are of both spins, and are converged to about 5%, except beside narrow peaks and in dips. Those at the Fermi level are averaged over about 0.1 eV, so beside a steep edge they take in its tail.", "The rest of the states lies in shells that aren't named, such as most elements' outer s, or in no orbital, as between the atoms. Most metals' empty p shells aren't projected on, so their neighbours' counts and shares take in part of that weight."], "structure": {"cell": {"a": 4.14, "b": 12.512, "c": 2.747}, "sites": [["Nb", "4i", 0, 0.1224, 0], ["Ni", "4j", 0, 0.3039, 0.5], ["Al", "2c", 0.5, 0, 0.5]], "relaxed_in": "r²SCAN", "starting_structure": "a calculated one from the Alexandria database"}, "values": {"filled_shells": {"Nb 4d": {"electrons_per_atom": 4.4, "centre_eV": -2.4, "lower_mark_eV": -4.8, "upper_mark_eV": -0.4}, "Ni 3d": {"electrons_per_atom": 8.8, "centre_eV": -2.22, "lower_mark_eV": -3.7, "upper_mark_eV": -0.9}, "Al 3p": {"electrons_per_atom": 2.3, "centre_eV": -3.22, "lower_mark_eV": -6.3, "upper_mark_eV": -0.8}}, "states_at_the_fermi_level_per_eV_per_atom": 0.61, "mean_states_per_eV_per_atom_in_ranges_from_the_fermi_level": {"−1.5 to 0 eV": 1.11, "−0.3 to 0 eV": 0.74, "0 to 0.3 eV": 0.55, "0 to 1.5 eV": 0.58}, "shares_at_the_fermi_level_percent": {"Nb 4d": 53, "Ni 3d": 30, "Al 3p": 7, "the rest": 10}, "states_at_the_fermi_level_per_eV_per_atom_of_its_element": {"Nb 4d": 0.81, "Ni 3d": 0.46, "Al 3p": 0.2}}, "ground_state": {"method": "r²SCAN", "program": "our DFT code", "energy_above_hull_meV_per_atom": 65, "magnetic_order": "none"}, "notes_on_the_results": {"notes": ["Within 1.5 eV of the Fermi level the density of states, per eV and atom and averaged over about 0.1 eV, is highest (1.99) at the lower end of that range. Within 1.5 eV of the Fermi level it is lowest (0.49) at +1.30 eV."]}, "run_times": {"this_property": ["Our DFT code, r²SCAN single point with density of states (5 atoms, 1,053 k-points, 6,936-point k-mesh for the density of states): 28 s on 16 vCPUs (Intel Xeon)."]}}